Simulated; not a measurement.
{"material": "amorphous Si₅₀Ca₃₉Mg₁₁ oxide", "family": "silicate glasses and oxynitrides", "design": {"base": "Si", "second": "Mg", "second_percent": 11, "third": "Ca", "third_percent": 39, "fourth": null, "fourth_percent": 0, "nitrogen": 0}, "nominal_atomic_percent": {"Ca": 15.6, "Mg": 4.4, "O": 60.0, "Si": 20.0}, "method": "One cell of this glass, which learned potentials quenched from the melt and DFT then relaxed. One cell's values scatter about the glass's. Springs kept the hot anions from pairing. So fast a quench leaves more disorder than a real glass has, and the composition may really crystallise or unmix. VASP then calculated the cells in r²SCAN+rVV10 at one k-point, without spin. A cell counts as relaxed if no force is over 0.15 eV/Å. A learned potential proposes how the ions follow a strain or a field, and directions in which it slides are pinned. That can leave one cell's modulus a fifth too high. The moduli are Voigt's averages, an upper bound. Neighbours are counted within 1.32 times the cation's usual distance to its three nearest anions, and their means are over the cations. The mean bond length averages each kind of bond's median. The formation energy is from the elements' crystals and molecules, whose runs had their own cutoff and k-meshes, with no correction. The electrons' responses are plain r²SCAN's. The spectrum is of independent electrons on a finer mesh, with the empty bands raised by HSE06's shift. Tauc's line is fitted where α is 30,000 to 200,000 per cm, and no gap is given where it ends well below the cells' lowest transitions. The index is at 633 nm, from ε∞ in a finite field, with that spectrum's dispersion.", "check_against_measurements": {"summary": "Against measurements on dense films and bulk glasses of oxides and oxynitrides, this method's mean error, and its root-mean-square error in a change, were: density 1% low and 5% (45 cases); Young's modulus 18% low and 21% (29 cases); index 1% high and 3% (34 cases); dielectric constant κ 3% low and 37% (76 cases); Tauc gap 13% low and 23% (31 cases, and 1 with no value). Over amorphous materials of all sorts, they were 1% high and 2% for 50 bond lengths, and 1% high and 13% for 53 coordination numbers. No formation energy or thermal conductivity was compared.", "properties": {"density": {"bar": "met", "least_change_taken_as_resolved": "12%"}, "Young's modulus": {"bar": "missed, with an error in a change of 21% (23% among films), against a bar of 11% and 64% for predicting no change", "least_change_taken_as_resolved": "26%"}, "refractive index": {"bar": "missed, with an error in a change of 4.1% among films, against a bar of 3.5% and 19% for predicting no change", "least_change_taken_as_resolved": "7%"}, "dielectric constant κ": {"bar": "missed, with an error in a change of 37% (45% among films), against a bar of 15% and 90% for predicting no change", "least_change_taken_as_resolved": "45%"}, "Tauc gap": {"bar": "missed, with an error in a change of 23%, against a bar of 9% and 39% for predicting no change", "least_change_taken_as_resolved": "26%"}, "mean bond length": {"bar": "missed, with an error in a change of 2.7% among films, against a bar of 2% and 22% for predicting no change", "least_change_taken_as_resolved": "4%"}, "mean coordination number": {"bar": "missed, with an error in a change of 13% (15% among films), against a bar of 10% and 69% for predicting no change", "least_change_taken_as_resolved": "17%"}}}, "atoms_in_the_cell": {"Ca": 16, "Mg": 4, "O": 60, "Si": 20}, "density_g_per_cm3": 2.758, "youngs_modulus_gpa": 77.828, "mean_coordination": 5.0, "mean_bond_length_angstrom": 2.052, "formation_energy_ev_per_atom": -3.17, "static_dielectric_constant": 7.814, "refractive_index": 1.618, "tauc_gap_ev": 6.338, "bulk_modulus_gpa": 53.428, "shear_modulus_gpa": 30.952, "electronic_dielectric_constant": 2.577, "hse06_gap_between_levels_at_gamma_ev": 5.66, "failures": [], "structure_from_the_learned_potential": {"cubic_cell_side_angstrom": 11.109, "positions_angstrom": {"Ca": [[0.781, 8.428, 9.696], [8.318, 7.425, 8.07], [0.256, 6.405, 6.465], [8.119, 10.612, 9.296], [9.386, 7.419, 3.471], [3.974, 10.067, 4.49], [9.511, 2.4, 10.665], [2.792, 1.26, 1.116], [7.226, 7.944, 0.246], [8.592, 3.865, 2.632], [2.672, 11.025, 7.334], [9.303, 0.276, 2.977], [4.666, 4.202, 3.464], [11.072, 2.005, 5.474], [1.348, 4.848, 10.963], [2.236, 8.572, 1.927]], "Mg": [[1.36, 3.27, 8.027], [7.223, 9.504, 3.307], [6.824, 4.891, 9.661], [5.193, 5.671, 6.47]], "O": [[4.014, 7.973, 0.256], [7.09, 6.266, 6.599], [5.214, 1.321, 0.721], [1.562, 6.22, 1.75], [7.671, 0.788, 11.0], [8.337, 6.218, 9.913], [2.985, 10.312, 0.275], [7.945, 9.847, 6.928], [7.04, 1.132, 6.326], [3.533, 5.505, 10.603], [1.333, 4.216, 6.29], [10.759, 3.746, 8.788], [8.6, 5.51, 4.368], [6.47, 3.474, 1.86], [1.0, 2.738, 0.585], [9.419, 7.085, 1.045], [4.576, 7.686, 7.426], [2.874, 6.373, 5.978], [8.954, 9.344, 1.913], [1.42, 1.996, 3.048], [6.939, 0.032, 2.341], [3.842, 3.24, 1.572], [4.06, 4.085, 5.738], [0.292, 6.546, 4.116], [8.127, 3.579, 8.994], [5.435, 10.332, 7.289], [9.935, 0.741, 9.14], [2.826, 9.108, 6.185], [9.314, 5.096, 6.959], [8.944, 9.52, 4.553], [2.486, 0.745, 5.187], [2.842, 3.538, 9.183], [2.478, 10.702, 2.85], [0.899, 1.479, 7.496], [0.311, 8.952, 0.806], [0.931, 10.265, 8.522], [0.108, 4.221, 2.79], [0.099, 0.142, 4.128], [5.32, 3.565, 10.468], [4.111, 9.525, 9.22], [5.368, 6.151, 4.437], [9.275, 2.539, 6.874], [2.37, 4.868, 3.921], [8.779, 2.059, 4.425], [1.819, 7.389, 8.013], [5.979, 6.242, 10.879], [9.524, 4.521, 0.509], [10.978, 6.356, 10.15], [6.616, 8.625, 8.984], [4.129, 8.3, 3.262], [9.985, 2.102, 1.912], [9.953, 8.184, 6.641], [6.2, 10.142, 4.837], [5.118, 4.981, 8.409], [7.239, 3.757, 5.799], [6.682, 7.751, 2.666], [9.238, 8.968, 10.352], [5.762, 9.983, 0.207], [10.244, 10.887, 6.653], [4.623, 6.108, 1.983]], "Si": [[1.086, 5.554, 3.116], [8.025, 2.324, 5.806], [4.165, 4.355, 9.526], [5.242, 7.143, 3.188], [5.276, 2.972, 0.915], [4.229, 9.531, 10.858], [9.362, 3.766, 8.012], [9.605, 5.954, 10.895], [8.024, 5.228, 5.826], [11.02, 0.295, 8.064], [2.657, 4.786, 5.54], [2.951, 7.707, 6.937], [0.342, 2.76, 2.045], [4.547, 6.417, 0.392], [9.408, 9.594, 6.094], [9.857, 8.716, 0.733], [6.484, 0.292, 0.845], [1.619, 0.51, 3.841], [5.265, 8.949, 8.218], [6.674, 10.655, 6.244]]}}, "structure_relaxed_by_dft": {"cubic_cell_side_angstrom": 11.081, "positions_angstrom": {"Ca": [[0.837, 8.459, 9.692], [8.361, 7.431, 8.091], [0.261, 6.405, 6.419], [8.09, 10.598, 9.27], [9.361, 7.41, 3.454], [3.957, 10.041, 4.468], [9.499, 2.38, 10.65], [2.759, 1.238, 1.081], [7.188, 7.904, 0.246], [8.583, 3.869, 2.63], [2.685, 11.05, 7.295], [9.234, 0.295, 2.97], [4.676, 4.149, 3.477], [11.05, 2.102, 5.402], [1.293, 4.824, 10.842], [2.197, 8.52, 1.953]], "Mg": [[1.363, 3.27, 7.966], [7.179, 9.461, 3.3], [6.802, 4.878, 9.642], [5.209, 5.656, 6.469]], "O": [[3.978, 7.916, 0.291], [7.093, 6.295, 6.609], [5.188, 1.29, 0.676], [1.557, 6.168, 1.679], [7.674, 0.74, 11.024], [8.295, 6.199, 9.91], [2.947, 10.253, 0.273], [7.933, 9.807, 6.913], [7.021, 1.128, 6.302], [3.505, 5.453, 10.581], [1.301, 4.214, 6.229], [10.76, 3.749, 8.787], [8.611, 5.501, 4.381], [6.484, 3.427, 1.836], [0.994, 2.738, 0.561], [9.392, 7.084, 1.043], [4.567, 7.648, 7.387], [2.806, 6.39, 5.922], [8.866, 9.347, 1.87], [1.431, 1.991, 3.012], [6.843, 0.042, 2.391], [3.846, 3.198, 1.591], [4.039, 4.093, 5.749], [0.32, 6.562, 4.056], [8.121, 3.569, 9.002], [5.434, 10.303, 7.31], [9.902, 0.758, 9.093], [2.82, 9.112, 6.184], [9.302, 5.099, 6.974], [8.907, 9.512, 4.516], [2.495, 0.761, 5.151], [2.836, 3.504, 9.13], [2.444, 10.648, 2.836], [0.882, 1.498, 7.42], [0.292, 8.963, 0.828], [0.954, 10.281, 8.497], [0.102, 4.2, 2.811], [0.073, 0.184, 4.116], [5.304, 3.531, 10.433], [4.096, 9.447, 9.213], [5.368, 6.104, 4.451], [9.263, 2.55, 6.863], [2.382, 4.855, 3.878], [8.746, 2.097, 4.41], [1.82, 7.363, 8.007], [5.949, 6.188, 10.89], [9.569, 4.521, 0.502], [10.935, 6.399, 10.087], [6.607, 8.571, 8.979], [4.096, 8.249, 3.279], [9.956, 2.101, 1.906], [9.935, 8.152, 6.578], [6.167, 10.077, 4.849], [5.116, 4.967, 8.388], [7.214, 3.773, 5.823], [6.646, 7.705, 2.654], [9.216, 8.945, 10.29], [5.733, 9.92, 0.238], [10.219, 10.856, 6.617], [4.586, 6.042, 2.015]], "Si": [[1.095, 5.535, 3.07], [8.004, 2.336, 5.806], [4.155, 4.326, 9.494], [5.215, 7.094, 3.199], [5.27, 2.935, 0.905], [4.202, 9.466, 10.85], [9.357, 3.765, 8.015], [9.587, 5.96, 10.864], [8.017, 5.242, 5.84], [10.99, 0.314, 8.012], [2.641, 4.796, 5.501], [2.938, 7.697, 6.916], [0.343, 2.759, 2.027], [4.506, 6.357, 0.424], [9.386, 9.571, 6.057], [9.81, 8.72, 0.717], [6.453, 0.263, 0.866], [1.604, 0.512, 3.821], [5.258, 8.897, 8.207], [6.656, 10.616, 6.244]]}}, "run_times": ["melt and quench on the learned potential PET-MAD-S 1.6 (with VASP's single points, to correct its pressure), 6 runs (100 atoms): 6,251 to 7,120 s each on 4 vCPUs (AMD EPYC).", "r²SCAN+rVV10 relaxation in VASP, 6 runs (100 atoms): 255 to 1,038 s each on 16 vCPUs (AMD EPYC, Intel Xeon).", "r²SCAN response to a field in VASP, 4 runs (100 atoms): 1,024 to 2,214 s each on 16 vCPUs (AMD EPYC, Intel Xeon).", "r²SCAN+rVV10 force constants in VASP, 4 runs (100 atoms): 501 to 854 s each on 16 vCPUs (AMD EPYC, Intel Xeon).", "r²SCAN+rVV10 elastic constants in VASP, 6 runs (100 atoms): 884 to 1,350 s each on 16 vCPUs (AMD EPYC, Intel Xeon).", "HSE06 levels in VASP, 4 runs (100 atoms): 162 to 430 s each on 16 vCPUs (AMD EPYC, Intel Xeon).", "r²SCAN optical spectrum in VASP, 4 runs (100 atoms): 575 to 1,032 s each on 16 vCPUs (AMD EPYC, Intel Xeon)."]}